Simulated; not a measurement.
{"formula": "Gd2PdSi3", "space_group": "P6/mmm", "property": "Mössbauer parameters", "of": {"nucleus": "155Gd"}, "method": {"name": "r²SCAN", "program": "dft", "known_error": "In our tests its isomer shifts missed 17 measured ones by 0.02 mm/s on average, of a range of 0.7."}, "notes": ["The parameters are for atoms at rest. Velocities are for the γ ray of 86.5 keV. The coupling is eQVzz, for the ground level's tabulated quadrupole moment Q of +1270 mb (Stone, IAEA, INDC(NDS)-0833, 2021). A site's number counts its element's sites in the structure's order.", "The isomer shift is against a source in SmPd₃, from the density at the nucleus by a straight line that is fitted to the measured shifts of 17 sites. Thirteen of those sites are in closely related silicides, and none is in an oxide. In our tests on three metals, Vzz was 0.4 to 1.6 times the measured one.", "Spin–orbit coupling is left out, which can move the gradients at and beside Gd. In our tests it moved some heavy elements' by next to nothing, and Bi's in Bi₂Se₃ by over half.", "The gradients are those of the magnetic state, whose order, uneven filling of the orbitals or slight distortion can give a site a gradient or an asymmetry that the structure's symmetry forbids.", "The remaining notes are on the crystal's structure and ground state.", "r²SCAN can choose the wrong magnetic order in a metal."], "caution": "The crystal's structure or ground state is in some doubt; see the notes after the results.", "structure": {"cell": {"a": 8.158, "c": 4.132}, "sites": [["Gd", "1a", 0, 0, 0], ["Gd", "3f", 0.5, 0, 0], ["Pd", "2d", "1/3", "2/3", 0.5], ["Si", "6m", 0.1659, 0.3318, 0.5]], "relaxed_in": "r²SCAN", "starting_structure": "a calculated one, made by putting other elements into a structure from the Materials Project or the Crystallography Open Database and relaxing it with the learned potential PET-OMat"}, "values": {"sites": {"Gd1": {"isomer_shift_mm_per_s": 0.62, "quadrupole_coupling_mm_per_s": 1.0, "Vzz_1e21_V_per_m2": 2.28, "asymmetry": 0, "Vzz_axis": "along c"}, "Gd2": {"isomer_shift_mm_per_s": 0.53, "quadrupole_coupling_mm_per_s": 3.25, "Vzz_1e21_V_per_m2": 7.38, "asymmetry": 0.31, "Vzz_axis": "at right angles to c"}}, "mean_isomer_shift_mm_per_s": 0.55}, "ground_state": {"method": "r²SCAN", "program": "dft", "energy_above_hull_meV_per_atom": 0, "magnetic_order": "ferrimagnetic", "kind_of_order_is_decided_in_this_method": false}, "notes_on_the_results": {"notes": ["No hyperfine field is given, since in our tests at Eu and Gd its contact part was 3 to 8 times the whole measured field.", "The remaining notes are on the crystal's structure and ground state.", "Learned potentials relaxed some other structures of this formula and put them higher, and DFT didn't calculate them, so one may still be lower.", "The magnetic order is undecided, since the lowest states are too close to rank with confidence."]}, "run_times": {"this_property": ["r²SCAN single point with electric field gradients, 2 runs (12 atoms, spin-polarised): 53 s (432 k-points) and 2.1 min (1,024 k-points) on 16 vCPUs (Intel Xeon)."]}}